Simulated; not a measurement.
{"material": "amorphous SiO₂/largely crystalline HfO₂ with an oxide layer of 50% Ho and 50% Lu", "family": "dipole layers between amorphous silica and largely crystalline hafnia", "design": {"dopant": "Lu", "codopant": "Ho", "share": 50}, "added_cations_1e14_per_cm2": {"Ho": 3.63, "Lu": 3.63}, "method": "Learned potentials made this structure. NEP89 quenched the two films, and PET-MAD relaxed them, and then, with every mass set to 25 u, melted the middle of the stack at 5000 K, held it at 3200 K for 4.5 ps, cooled it to 1400 K in 9 ps and then to 100 K, and relaxed it. r²SCAN in our DFT code at 500 eV (PAW, Γ point, dipole correction) then relaxed it for up to 12 steps, towards 0.12 eV/Å. Atoms tagged 0 stayed where the potentials put them, and those tagged 2 moved as one body. The undoped stacks' and crystalline oxides' values were calculated beforehand in our DFT code, with the same PAW files. A threshold shift is the vacuum step of a blank, which is the same stack with a layer of HfO₂, less this stack's. The learned potential is poor for open 4f shells, so it melted Y in place of Ho, and only the DFT relaxation tells the two apart. There Ho is trivalent, with its 4f electrons held in the core, so their levels are left out of the gap.", "check_against_measurements": "This method missed its check: for six elements, differences between mean shifts were 0.32 V off, where 0.25 was allowed and predicting no change gives 0.44. That supports a large change's direction, and not its size. The other quantities are unchecked. No measured shift was compared for Ho. No measured shift was compared for Lu.", "limits": "There is no silicon channel, gate metal or fixed charge, and the layer was put at the interface by hand. The potentials have no explicit long-range electrostatics. PET-MAD's energies favour large dipoles more than r²SCAN's do, so it probably exaggerates differences between layers. The slab's free faces can set its gap. The melt's height is fixed by an assumed volume for each oxide, which the added thickness mostly repeats.", "note": "This is one small glass. Its step scatters from glass to glass by 0.6 to 1.2 V, depending on the layer, so only the mean of many is a prediction. A state's shares are as our DFT code divides it among the atoms, and another division would give other shares.", "caution": "Some of these results are doubtful; see the notes after them.", "zero_of_the_shifts": "The blank only adds HfO₂ to HfO₂, which should shift nothing, yet its vacuum step lies 0.26 ± 0.05 V from that of the stack with no layer, for an unknown cause. So the zero of these shifts is unsure by about that much, and those from the blank were mostly more negative than the measured ones. This layer's mean shift is negative from the blank and positive from the stack with no layer, so the calculation doesn't show which way it moves a threshold.", "threshold_shift_of_all_cells_V": {"mean": -0.219, "standard_error": 0.072, "cells": 128, "mean_from_the_stack_with_no_layer": 0.046}, "r2SCAN": {"vacuum_step_hafnia_less_silica_eV": -1.297, "slab_gap_eV": 4.227, "highest_filled_state_shares": {"Si": 0.02, "O": 0.9, "Hf": 0.0, "Ho": 0.0, "Lu": 0.07}, "lowest_empty_state_shares": {"Si": 0.01, "O": 0.49, "Hf": 0.44, "Ho": 0.04, "Lu": 0.02}, "threshold_shift_V": -0.099, "largest_force_left_eV_per_angstrom": 0.073, "dopants": {"Ho": {"effective_coordination_number": 4.39, "oxygen_bond_angstrom": 2.207, "share_of_its_oxygens_on_Si": 0.39, "share_of_its_oxygens_on_Hf": 0.61}, "Lu": {"effective_coordination_number": 5.07, "oxygen_bond_angstrom": 2.167, "share_of_its_oxygens_on_Si": 0.5, "share_of_its_oxygens_on_Hf": 0.5}}, "Si_O_Si_bridges": 43, "oxygens_on_one_Si": 10, "O_O_bonds": 0}, "structure_from_the_learned_potentials": {"cell_angstrom": [10.5, 10.5, 29.0], "elements": "Si O O Si O O O O O O O O O O Si O O O O Si O Si O Si O O O Si O O Si O Si Si O O O O O Si O O Si Si Si Si Si O O O O O O Si Si O O O Si Si Si Si O O O O O O Si Si O O O O Hf O O Hf Hf O O Hf O O O O O Hf Hf O O Hf Hf O O Hf O O O O O Hf O O O Hf Hf Hf O O Hf O O O Hf O O O O O O O O Hf O Hf Hf Hf Hf O O O O O O O O Hf Hf Hf Hf O O O O O O O Ho Lu O O O Lu O O Lu Lu O Ho Ho Ho O O", "tags": "10011111001101001000000010101101100110010001010000011001001111001111100122122122222111111222112121112121222112121222112211221121211122121222111111111111111111111111", "positions_angstrom": [[5.497, 5.377, 10.011], [6.033, 1.217, 6.408], [3.886, 8.082, 8.724], [4.442, 3.856, 12.247], [0.232, 2.694, 11.687], [9.649, 7.767, 10.987], [10.237, 0.63, 9.857], [6.89, 4.682, 10.483], [4.447, 2.524, 8.135], [1.002, 2.716, 5.371], [3.021, 3.02, 12.495], [7.703, 2.1, 11.071], [8.086, 0.843, 8.094], [1.51, 7.646, 9.868], [3.244, 1.565, 8.664], [6.092, 9.52, 7.94], [0.687, 6.192, 12.163], [9.304, 9.105, 8.143], [6.905, 5.936, 6.137], [1.547, 9.244, 5.975], [5.449, 5.414, 8.387], [9.769, 4.477, 8.604], [0.288, 3.91, 7.504], [2.596, 6.413, 6.098], [6.828, 0.384, 12.751], [10.462, 9.365, 5.696], [7.942, 10.06, 10.351], [6.982, 0.121, 7.11], [4.895, 4.861, 13.429], [4.369, 4.426, 10.742], [2.14, 1.703, 5.986], [8.627, 4.279, 12.31], [4.907, 8.167, 11.565], [4.805, 9.402, 8.911], [7.857, 9.764, 6.042], [8.994, 3.454, 9.542], [3.344, 8.476, 12.076], [8.753, 5.523, 7.914], [1.642, 5.239, 5.5], [2.847, 1.54, 11.747], [5.622, 3.816, 6.236], [9.032, 7.354, 6.079], [8.516, 5.862, 6.35], [7.94, 0.605, 11.57], [4.952, 2.414, 6.584], [0.114, 1.138, 11.392], [9.152, 8.893, 6.508], [4.192, 6.049, 6.079], [2.104, 0.169, 5.434], [2.278, 7.878, 5.393], [9.487, 4.816, 5.489], [2.893, 1.897, 10.18], [1.556, 0.584, 11.956], [5.515, 5.344, 6.751], [2.284, 7.912, 8.475], [5.222, 9.371, 10.477], [2.138, 6.531, 7.653], [2.01, 1.713, 7.622], [8.968, 10.385, 9.105], [2.716, 8.452, 13.599], [0.337, 6.742, 10.61], [8.101, 3.669, 10.888], [3.814, 0.082, 8.502], [1.738, 9.137, 7.579], [0.08, 5.436, 9.678], [9.401, 0.449, 12.319], [5.237, 6.81, 10.692], [5.641, 2.744, 12.405], [5.444, 1.258, 13.002], [0.465, 4.179, 5.914], [3.65, 2.209, 5.637], [5.82, 8.099, 12.872], [7.291, 9.998, 23.562], [2.043, 2.987, 23.58], [7.645, 8.435, 19.546], [2.044, 9.992, 23.567], [4.487, 6.484, 23.629], [1.968, 8.441, 19.367], [5.916, 2.987, 22.088], [9.731, 2.991, 23.626], [7.291, 2.994, 23.556], [0.671, 9.992, 22.096], [9.732, 6.494, 23.619], [3.843, 3.29, 16.29], [8.72, 4.739, 17.764], [8.741, 6.539, 19.624], [2.048, 1.086, 15.842], [4.608, 3.331, 18.182], [7.393, 4.763, 19.44], [2.043, 6.494, 23.578], [4.487, 2.982, 23.623], [0.673, 2.993, 22.105], [1.939, 4.438, 19.458], [8.495, 2.544, 19.166], [10.056, 4.742, 21.81], [4.991, 6.726, 18.304], [2.08, 8.24, 21.616], [0.841, 10.08, 19.958], [6.205, 9.878, 19.93], [6.471, 9.302, 15.636], [7.328, 8.241, 21.611], [8.823, 2.894, 16.833], [10.054, 8.243, 21.804], [1.059, 6.545, 19.681], [2.082, 4.744, 21.623], [8.586, 8.242, 23.193], [3.335, 1.234, 23.201], [6.926, 1.131, 19.113], [6.594, 6.461, 15.346], [7.329, 4.75, 21.607], [10.173, 1.241, 19.428], [4.486, 9.984, 23.626], [7.728, 1.162, 17.097], [9.732, 9.992, 23.619], [8.582, 1.242, 23.19], [7.326, 1.243, 21.604], [0.05, 1.64, 17.537], [6.218, 6.445, 20.006], [10.055, 1.245, 21.806], [4.8, 1.235, 21.804], [4.194, 6.664, 16.524], [6.059, 4.792, 17.935], [4.805, 4.738, 21.813], [3.335, 8.234, 23.202], [6.044, 3.027, 19.867], [7.986, 7.819, 15.861], [8.583, 4.742, 23.193], [10.069, 6.181, 18.181], [5.917, 9.988, 22.093], [0.572, 3.001, 20.047], [10.246, 3.017, 15.427], [1.558, 8.837, 17.512], [2.079, 1.247, 21.616], [4.803, 8.236, 21.811], [0.964, 4.721, 17.69], [7.293, 6.493, 23.572], [9.592, 7.679, 17.062], [0.674, 6.493, 22.101], [5.922, 6.488, 22.098], [3.338, 4.735, 23.206], [1.576, 2.965, 16.44], [3.761, 5.131, 19.024], [3.846, 8.15, 19.062], [2.65, 2.831, 18.478], [1.149, 8.806, 13.873], [5.21, 1.378, 17.951], [8.917, 6.586, 14.339], [7.621, 3.156, 15.251], [0.301, 4.224, 13.192], [5.087, 7.876, 14.844], [8.648, 10.237, 19.28], [1.78, 4.279, 14.871], [3.118, 6.98, 14.119], [3.608, 5.177, 15.134], [6.847, 7.809, 17.825], [9.065, 9.437, 14.966], [7.508, 0.521, 15.099], [9.881, 7.928, 13.047], [5.437, 1.257, 14.602], [4.106, 0.599, 16.129], [7.259, 4.899, 14.026], [0.668, 9.82, 15.904], [4.111, 0.686, 12.31], [3.523, 9.439, 14.687]]}, "structure_after_r2SCAN": {"cell_angstrom": [10.5, 10.5, 29.0], "elements": "Si O O Si O O O O O O O O O O Si O O O O Si O Si O Si O O O Si O O Si O Si Si O O O O O Si O O Si Si Si Si Si O O O O O O Si Si O O O Si Si Si Si O O O O O O Si Si O O O O Hf O O Hf Hf O O Hf O O O O O Hf Hf O O Hf Hf O O Hf O O O O O Hf O O O Hf Hf Hf O O Hf O O O Hf O O O O O O O O Hf O Hf Hf Hf Hf O O O O O O O O Hf Hf Hf Hf O O O O O O O Ho Lu O O O Lu O O Lu Lu O Ho Ho Ho O O", "tags": "10011111001101001000000010101101100110010001010000011001001111001111100122122122222111111222112121112121222112121222112211221121211122121222111111111111111111111111", "positions_angstrom": [[5.441, 5.3, 9.986], [6.033, 1.217, 6.408], [3.886, 8.082, 8.724], [4.435, 3.682, 12.118], [0.205, 2.691, 11.655], [9.591, 7.653, 10.954], [10.208, 0.627, 9.854], [6.819, 4.587, 10.449], [4.447, 2.524, 8.135], [1.002, 2.716, 5.371], [3.023, 2.901, 12.484], [7.6, 1.986, 10.89], [8.086, 0.843, 8.094], [1.478, 7.641, 9.851], [3.244, 1.565, 8.664], [6.092, 9.52, 7.94], [0.654, 6.09, 12.106], [9.304, 9.105, 8.143], [6.905, 5.936, 6.137], [1.547, 9.244, 5.975], [5.449, 5.414, 8.387], [9.769, 4.477, 8.604], [0.288, 3.91, 7.504], [2.596, 6.413, 6.098], [6.742, 0.203, 12.57], [10.462, 9.365, 5.696], [7.95, 9.95, 10.288], [6.982, 0.121, 7.11], [4.941, 4.674, 13.289], [4.312, 4.301, 10.643], [2.14, 1.703, 5.986], [8.512, 4.094, 12.244], [4.86, 8.082, 11.503], [4.805, 9.402, 8.911], [7.857, 9.764, 6.042], [8.967, 3.428, 9.49], [3.286, 8.329, 11.972], [8.753, 5.523, 7.914], [1.642, 5.239, 5.5], [2.752, 1.45, 11.715], [5.622, 3.816, 6.236], [9.032, 7.354, 6.079], [8.516, 5.862, 6.35], [7.883, 0.527, 11.463], [4.952, 2.414, 6.584], [0.04, 1.138, 11.394], [9.152, 8.893, 6.508], [4.192, 6.049, 6.079], [2.104, 0.169, 5.434], [2.278, 7.878, 5.393], [9.487, 4.816, 5.489], [2.814, 1.859, 10.164], [1.451, 0.529, 11.959], [5.515, 5.344, 6.751], [2.284, 7.912, 8.475], [5.231, 9.314, 10.468], [2.138, 6.531, 7.653], [2.01, 1.713, 7.622], [8.969, 10.374, 9.083], [2.62, 8.177, 13.469], [0.332, 6.698, 10.575], [8.016, 3.554, 10.792], [3.814, 0.082, 8.502], [1.738, 9.137, 7.579], [0.112, 5.391, 9.652], [9.296, 0.49, 12.298], [5.166, 6.713, 10.668], [5.59, 2.532, 12.28], [5.354, 1.039, 12.851], [0.465, 4.179, 5.914], [3.65, 2.209, 5.637], [5.774, 8.025, 12.804], [7.172, 9.485, 23.254], [1.924, 2.474, 23.271], [7.586, 7.946, 19.243], [1.925, 9.478, 23.259], [4.368, 5.97, 23.32], [1.817, 7.962, 19.054], [5.797, 2.474, 21.78], [9.612, 2.477, 23.317], [7.172, 2.481, 23.247], [0.552, 9.479, 21.787], [9.614, 5.981, 23.311], [3.731, 2.86, 15.995], [8.555, 4.319, 17.46], [8.606, 5.974, 19.434], [1.912, 0.756, 15.525], [4.478, 2.874, 17.903], [7.259, 4.248, 19.149], [1.924, 5.981, 23.27], [4.368, 2.468, 23.315], [0.554, 2.48, 21.796], [1.79, 3.953, 19.171], [8.368, 2.105, 18.883], [9.937, 4.228, 21.502], [4.839, 6.248, 18.089], [1.96, 7.726, 21.308], [0.709, 9.592, 19.654], [6.111, 9.367, 19.621], [6.406, 8.925, 15.508], [7.209, 7.728, 21.302], [8.708, 2.445, 16.615], [9.935, 7.73, 21.496], [0.912, 6.067, 19.394], [1.964, 4.231, 21.314], [8.467, 7.729, 22.884], [3.216, 0.721, 22.893], [6.785, 0.646, 18.84], [6.547, 6.138, 15.141], [7.21, 4.236, 21.298], [10.039, 0.734, 19.146], [4.367, 9.471, 23.318], [7.608, 0.707, 16.872], [9.613, 9.479, 23.31], [8.463, 0.729, 22.881], [7.207, 0.729, 21.296], [-0.098, 1.061, 17.224], [6.082, 5.916, 19.722], [9.936, 0.732, 21.497], [4.681, 0.722, 21.496], [4.093, 6.226, 16.29], [5.924, 4.301, 17.638], [4.686, 4.225, 21.505], [3.216, 7.72, 22.893], [5.902, 2.535, 19.578], [7.875, 7.464, 15.754], [8.464, 4.228, 22.885], [9.889, 5.735, 17.964], [5.798, 9.474, 21.785], [0.458, 2.485, 19.743], [10.115, 2.655, 15.219], [1.426, 8.393, 17.203], [1.96, 0.733, 21.308], [4.684, 7.722, 21.502], [0.76, 4.245, 17.459], [7.174, 5.98, 23.264], [9.295, 7.421, 17.19], [0.555, 5.979, 21.793], [5.803, 5.975, 21.79], [3.219, 4.222, 22.898], [1.441, 2.608, 16.171], [3.614, 4.649, 18.757], [3.695, 7.673, 18.82], [2.506, 2.37, 18.155], [1.066, 8.566, 13.75], [5.061, 0.917, 17.694], [8.987, 6.112, 14.311], [7.492, 2.684, 15.061], [0.111, 4.208, 13.16], [4.995, 7.53, 14.699], [8.528, 9.784, 19.025], [1.605, 4.047, 14.749], [3.023, 6.674, 13.901], [3.494, 4.812, 14.89], [6.65, 7.338, 17.603], [8.982, 9.023, 14.776], [7.4, 0.126, 14.864], [9.77, 7.656, 13.026], [5.349, 0.932, 14.441], [3.95, 0.307, 15.878], [7.19, 4.499, 13.967], [0.53, 9.595, 15.751], [3.992, 0.518, 12.193], [3.448, 9.104, 14.585]]}, "notes_on_the_results": {"known_limit": "Where our DFT code holds a lanthanide's 4f shell in the core, it uses pslibrary's PAW files with an added f projector. That projector was set by agreement with VASP, so a repeat in VASP isn't wholly independent. "}, "run_times": ["melt and quench of 2 cells with the learned potential PET-MAD, 64 runs (164 atoms): 3,390 to 8,119 s each on 4 vCPUs (AMD EPYC).", "r²SCAN relaxation in our DFT code, 128 runs (164 atoms): 139 to 1,400 s each on 16 vCPUs (AMD EPYC, Intel Xeon).", "HSE06 single point in our DFT code, 4 runs (164 atoms): 642 to 1,086 s each on 16 vCPUs (AMD EPYC, Intel Xeon)."]}